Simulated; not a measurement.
{"formula": "Ta5Nb4Mo", "space_group": "P4/mmm", "property": "electric field gradients and quadrupole couplings", "method": {"name": "r²SCAN", "program": "dft", "known_error": "In our tests on 74 crystals, 83 quadrupole couplings of various elements lay typically 10% from the measured ones, and within 25% four times in five, though small ones can be far off."}, "notes": ["Spin–orbit coupling is left out, which can move the gradients at and beside Ta. In our tests it moved some heavy elements' by next to nothing, and Bi's in Bi₂Se₃ by over half."], "caution": "Some of these results are doubtful; see the notes after them.", "values": {"sites": null}, "structure": {"cell": {"a": 3.279, "c": 16.509}, "sites": [["Ta", "1a", 0, 0, 0], ["Ta", "2g", 0, 0, 0.2021], ["Ta", "2g", 0, 0, 0.4054], ["Nb", "2h", 0.5, 0.5, 0.1011], ["Nb", "2h", 0.5, 0.5, 0.3021], ["Mo", "1d", 0.5, 0.5, 0.5]], "relaxed_in": "r²SCAN", "starting_structure": "a calculated one from the Alexandria database"}, "ground_state": {"method": "r²SCAN", "program": "dft", "energy_above_hull_meV_per_atom": 20, "magnetic_order": "none"}, "notes_on_the_results": {"notes": ["The gradients are for atoms at rest. Vzz is the tensor's principal value of largest size, in 10²¹ V/m², and η its asymmetry. C_Q is the size of eQVzz/h, for ⁹³Nb, which has spin 9/2 and Q = −320 mb (Stone, IAEA, INDC(NDS)-0833, 2021). A site's number counts its element's sites in the structure's order. None is given as a value, since a gradient at Nb didn't settle.", "The gradient at Nb1 didn't settle, since its Vzz of about +0.04 changes by 0.14 on a coarser mesh of k-points.", "The gradient at Nb2 didn't settle, since its Vzz of about −0.03 changes by 0.07 on a coarser mesh of k-points.", "Vzz at other sites: Ta1 +1.33, Ta2 +2.87, Ta3 −1.46, Mo −1.30.", "At another element's site that isn't called unsure, a coarser mesh of k-points may change the gradient by up to a quarter, or by 0.04 × 10²¹ V/m² where it is small."]}, "run_times": {"this_property": ["r²SCAN single point with electric field gradients, 2 runs (10 atoms): 8 s (1,176 k-points) and 14 s (2,352 k-points) on 16 vCPUs (AMD EPYC)."]}}